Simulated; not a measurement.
{"formula": "BiCrOsO6", "space_group": "P-31c", "property": "relaxed structure and formation energy", "method": {"name": "r²SCAN+U (U = 1 eV on Cr)", "program": "dft", "known_error": "On oxides and halides with a U in our tests, it missed measured formation enthalpies by 0.03 eV per atom and volumes by 1% on average. Its competing phases and elements may have used any of our builds. Put on one zero, their energies agreed within 0.13 meV per atom in nine of ten, but about one magnetic run in fifty ended in another state."}, "notes": ["A learned potential took the relaxation's first steps, and DFT finished it. No distortion of lower symmetry was looked for, except any that an order of spins or orbitals brings, so the crystal may be unstable against one.", "The values with spin–orbit coupling rest on a further run, with no atom moved and the spins started along c. All the others leave it out. In our tests on four compounds of Pb, formation energies lay 0.12 eV per atom below measured enthalpies on average without the coupling, and 0.03 below with it.", "The hull is built from a list of measured and predicted phases of these elements, in the same method. Most of those were relaxed by a learned potential and then loosely by DFT, which in a few left the potential's cell as it was.", "The energies of the metals with a U, and of O₂, F₂ and Cl₂, each have a shift that is fitted to measured formation enthalpies.", "Our list of phases has no other structure of this formula, so none was compared.", "The magnetic orders were compared without spin–orbit coupling, which is strong on Os, and can change which is lowest.", "r²SCAN+U can choose the wrong magnetic order, or give one to a crystal that really has none."], "caution": "Some of these results are doubtful; see the notes after them.", "values": {"formation_energy_eV_per_atom": -1.583, "energy_above_hull_meV_per_atom": 24, "band_gap_eV": 0.0, "states_at_fermi_level_per_eV_per_atom": 0.29, "unenhanced_sommerfeld_coefficient_mJ_per_K2_per_mol_of_atoms": 0.69, "density_g_per_cm3": 8.11, "volume_Å3_per_atom": 12.45, "magnetic_order": "antiferromagnetic", "kind_of_order_is_decided_in_this_method": false, "net_moment_μB_per_formula_unit": 0.0, "formation_energy_with_spin_orbit_eV_per_atom": -1.531, "band_gap_with_spin_orbit_eV": 0.0, "states_at_fermi_level_with_spin_orbit_per_eV_per_atom": 0.25, "dimensions_of_bonding": 3, "is_polar": false, "nearest_neighbours_Å": {"Os–O": 1.92, "Cr–O": 1.96, "Bi–O": 2.35}, "neighbours": {"Bi": "6 O at 2.35 Å [BiO₆ octahedron]", "Cr": "6 O at 1.96 Å [CrO₆ octahedron, angles 79 to 94°]", "Os": "6 O at 1.92 Å [OsO₆ octahedron, angles 81 to 94°]", "O": "1 Os at 1.92 Å, 1 Cr at 1.96 Å (Os–O–Cr 100°) and 1 Bi at 2.35 Å"}, "shortest_distances_of_other_pairs_Å": {"Cr–Os": 2.97, "Bi–Cr": 3.85, "Bi–Os": 3.85}, "lowest_mixture_of_other_formulas": [{"formula": "Cr2OsO6", "space_group": "P4_2/mnm", "share_of_atoms": 0.429, "formation_energy_eV_per_atom": -1.879, "structure_is_from": "our own calculations"}, {"formula": "BiOsO4", "space_group": "C2/c", "share_of_atoms": 0.286, "formation_energy_eV_per_atom": -1.337, "structure_is_from": "our own calculations"}, {"formula": "Bi6Cr2O15", "space_group": "Ccc2", "share_of_atoms": 0.182, "formation_energy_eV_per_atom": -1.566, "structure_is_from": "the Materials Project"}, {"formula": "Bi2Os2O9", "space_group": "Pbcn", "share_of_atoms": 0.103, "formation_energy_eV_per_atom": -1.3, "structure_is_by_analogy": true}], "energy_above_that_mixture_meV_per_atom": 24}, "structure": {"cell": {"a": 5.143, "c": 9.786}, "sites": [["Bi", "2b", 0, 0, 0], ["Cr", "2c", "1/3", "2/3", 0.25], ["Os", "2d", "2/3", "1/3", 0.25], ["O", "12i", 0.0056, 0.3719, 0.6418]], "relaxed_in": "r²SCAN+U (U = 1 eV on Cr)", "before_relaxation": {"source": "a calculated one from the Alexandria database", "space_group": "P-31c", "cell": {"a": 5.226, "c": 9.849}, "sites": [["Bi", "2b", 0, 0, 0], ["Cr", "2c", "1/3", "2/3", 0.25], ["Os", "2d", "2/3", "1/3", 0.25], ["O", "12i", 0.0092, 0.3732, 0.6405]]}}, "notes_on_the_results": {"notes": ["The states at the Fermi level are averaged over about 0.1 eV. Its bands overlap so little that this average may be what gives it most of them, so they and the Sommerfeld coefficient are only rough.", "Through its 6 O, Bi shares corners with 6 Cr and 6 Os. Through its 6 O, Cr shares edges with 3 Os, and corners with 6 Bi. Through its 6 O, Os shares edges with 3 Cr, and corners with 6 Bi.", "The formation energy is relative to rhombohedral Bi, Cr's fitted energy, hcp Os and O₂'s fitted energy.", "The magnetic order is undecided, since the lowest states are too close to rank with confidence.", "In its magnetic order, a distortion strains the crystal by up to 0.6% and shifts atoms by up to 0.02 Å, which is averaged out in the structure that is given.", "Occupations of the d shells' natural orbitals, out of 1 for each spin, with U = 1 eV on Cr: Cr, majority 0.96, 0.95, 0.93, 0.33, 0.31 and minority 0.25 × 2, 0.10 × 2, 0.09.", "The electrons with a U may settle in several states, and this is the lowest that a search found in this cell.", "It has no gap, as the valence and conduction bands overlap, by at least 0.20 eV.", "With spin–orbit coupling it has no gap, as the valence and conduction bands overlap by at least 0.09 eV. Without it there is none, as they overlap by at least 0.20 eV. The two overlaps come from different k-points, so a change in them needn't all be the coupling's.", "The crystal comes out as a metal with its U, which suits insulators: a U favours moments, and an order of charges or orbitals that would open a gap can be missed."]}, "run_times": {"relaxation_and_ground_state": ["The learned potential PET-OMat, first guess at the structure, which DFT may not use (18 atoms): 8 s on 4 vCPUs (AMD EPYC).", "r²SCAN+U single point, 11 runs: from 16 s (18 atoms, 48 k-points, spin-polarised) to 90 s (18 atoms, 150 k-points, spin-polarised, light settings) on 4 vCPUs (Intel Xeon), summing to 8.2 min.", "r²SCAN+U single point, 13 runs (spin-polarised): from 13 s (18 atoms, 192 k-points, light settings) to 2.3 min (36 atoms, 250 k-points) on 16 vCPUs (Intel Xeon), summing to 9.2 min.", "r²SCAN+U search for the lowest filling of the orbitals, 2 runs (spin-polarised, light settings): 32 s (36 atoms, 6 k-points) and 35 s (18 atoms, 12 k-points) on 4 vCPUs (Intel Xeon).", "r²SCAN+U relaxation, 2 runs (spin-polarised): 25 s (18 atoms, 196 k-points, 6 steps) and 1.7 min (36 atoms, 90 k-points, 7 steps) on 16 vCPUs (Intel Xeon).", "r²SCAN+U single point with band energies, 3 runs (36 atoms, 250 k-points, spin-polarised): from 87 s (bands at 35 k-points) to 2.3 min (bands at 30 k-points) on 16 vCPUs, summing to 5.5 min.", "r²SCAN+U single point with density of states (36 atoms, 54 k-points, 432-point k-mesh for the density of states, spin-polarised): 88 s on 16 vCPUs (Intel Xeon).", "r²SCAN+U+SOC single point with density of states (36 atoms, 54 k-points, 432-point k-mesh for the density of states): 5.1 min on 16 vCPUs (Intel Xeon).", "r²SCAN+U+SOC single point with band energies (36 atoms, 54 k-points, bands at 16 k-points): 2.3 min on 16 vCPUs (Intel Xeon).", "Together these used 7.5 vCPU-hours."]}}